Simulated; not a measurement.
{"formula": "Ru2HfSi", "space_group": "Fm-3m", "property": "point defect", "of": {"defect": "Sb on Si's site"}, "method": {"name": "HSE06 supercell at one k-point, with the atoms held where r²SCAN left them after a search in PBEsol, and corrected for its size", "program": "VASP 6.6.1, with our DFT code for the band gap and the permittivities, and pydefect 0.10.1 for the correction"}, "notes": ["Only the nearest neighbours are listed, so longer bonds may be left out.", "A shallow level's depth isn't the hybrid's own, since the model takes its mass and permittivity from the study in r²SCAN.", "The remaining notes are on the crystal's structure and ground state.", "In an intermetallic compound, boride, carbide or silicide of a transition metal, the gap in r²SCAN can be too wide as well as too narrow."], "caution": "Some of these results are doubtful; see the notes after them.", "values": {"host_band_gap_eV": 0.84, "stable_charges": [1, 0], "transition_levels": [{"charges": "+1/0", "above_valence_band_eV": 0.84, "below_conduction_band_eV": 0.0, "kind": "shallow donor"}]}, "structure": {"cell": {"a": 6.146}, "sites": [["Ru", "8c", 0.25, 0.25, 0.25], ["Hf", "4a", 0, 0, 0], ["Si", "4b", 0.5, 0.5, 0.5]], "relaxed_in": "r²SCAN", "starting_structure": "a calculated one from the Open Quantum Materials Database"}, "ground_state": {"method": "r²SCAN", "program": "our DFT code", "energy_above_hull_meV_per_atom": 0, "magnetic_order": "none"}, "notes_on_the_results": {"notes": ["Charges from +1 to −1 were calculated, in a supercell of 52 atoms whose images lie 9.7 Å apart. There, at one mean-value k-point, away from Γ, VASP relaxed ten defect structures with PBEsol, and then, with r²SCAN, the best at each charge that the defect held. A relaxation stops, often at its first step in the second functional, once it is predicted to gain under 4 meV more in the first or 8 meV in the second, and that gain is counted. One that runs out of steps may have up to 50 meV left. The size correction (after Kumagai and Oba) uses a static permittivity of 54. Across a direct gap of only 0.43 eV that permittivity may be too large, and so the correction too small.", "VASP then ran HSE06 on two of the defect's structures and on the perfect cell, with the atoms held. Those are the states that were stable in r²SCAN or might become so, and the hybrid hasn't tested any other charge. The valence-band top is the perfect cell's highest level, moved by r²SCAN's step from its k-point to the true top, and the gap of 0.8 eV is HSE06's by our DFT code. These values leave out spin–orbit coupling, which narrows the ground state's gap by 0.04 eV.", "As the Fermi level rises through the gap, the defect's charge goes from +1 to 0. (+1/0) is shallow: no deeper state of its electron was found, and a hydrogen-like model with a calculated band mass of 0.6 free-electron masses binds it by under 0.01 eV. No negative state was found to be stable in the gap.", "Counting from the valence-band top, the study from r²SCAN's energies, in the same gap, has (+1/0) shallow, under 0.01 eV from the conduction-band bottom by a hydrogen-like model.", "At a charge of +1, it has 8 Ru at 2.71 Å and 6 Hf at 3.10 Å, where Si had 8 Ru at 2.66 Å and 6 Hf at 3.07 Å.", "In HSE06 some of the charge is in a band at a charge of 0, so that state is left out.", "This method can miss carriers that trap themselves on low-spin Co in its oxides, so it may miss one on Ru here, and a shallow level may in truth be deep. At a charge of −1 the extra electrons spread widely from each of the search's usual starting structures that settled in PBEsol, whose conduction band lies too low. So four distorted starting structures were relaxed again at a k-point where that band lies 0.29 eV higher. None gave a settled structure with those electrons localised in the gap. A DX centre isn't ruled out.", "These further numbers aren't settled. A state at a charge of 0 isn't counted, since some of the charge is in a band. If it is counted, then by HSE06's own states, at +1 and 0, (+1/0) lies 0.03 eV inside the conduction band. The energy of so spread an electron depends on the cell. At its one k-point, the perfect crystal's lowest empty level lies 0.32 eV above the conduction-band bottom, and the electron gains up to 0.17 eV by exchange with itself."], "on_the_method": {"known_error": "Twenty donors' levels were 0.13 eV from measured ones on average, but the eight deeper than 0.1 eV were 0.3 off and the worst 1.2."}}, "run_times": {"this_property": ["Our DFT code, r²SCAN single point (4 atoms, 6×6×6 k-mesh): 5 s on 4 vCPUs (Intel Xeon).", "Our DFT code, HSE06 single point (4 atoms, 6×6×6 k-mesh): 8 s on 16 vCPUs (Intel Xeon).", "Our DFT code, r²SCAN single point with band energies (4 atoms, 7×7×7 k-mesh, bands at 4 k-points): 5 s on 4 vCPUs (Intel Xeon).", "Our DFT code, r²SCAN DFPT Γ-point phonons, permittivity and Born charges with their ground state (4 atoms, 9×9×9 k-mesh, 14×14×14 k-mesh for the density and further k-points of its own for the field's response): 35 s on 4 vCPUs (AMD EPYC).", "pydefect, finite-size charge corrections, 10 runs: 2 to 5 s each on 4 vCPUs (AMD EPYC), summing to 23 s.", "Its runs, timed or not, include those on the perfect crystal, and the semilocal search for the defect's structures."]}}